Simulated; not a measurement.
{"formula": "Na6RuF12", "space_group": "P-1", "property": "Mössbauer parameters", "of": {"nucleus": "99Ru"}, "method": {"name": "r²SCAN", "program": "dft", "known_error": "In our tests its isomer shifts missed 11 measured ones by 0.06 mm/s on average, of a range of 1.9."}, "notes": ["The parameters are for atoms at rest. Velocities are for the γ ray of 89.4 keV. The coupling is eQVzz, for the excited level's tabulated quadrupole moment Q of +231 mb (Stone, IAEA, INDC(NDS)-0833, 2021).", "The hyperfine field rests on the calculated magnetic order, leaves out its orbital and dipolar parts, which can be as large, and isn't given as a value. In our tests on two oxides, with parallel spins, it was 0.9 and 2.9 times the measured one.", "The isomer shift is against Ru metal, from the density at the nucleus by a straight line that is fitted to the measured shifts of 11 sites. Four of those are complex ions, which we calculated in salts of our own choice. We haven't compared this nucleus's calculated couplings with measured ones.", "The gradients are those of the magnetic state, whose order, uneven filling of the orbitals or slight distortion can give a site a gradient or an asymmetry that the structure's symmetry forbids.", "The gradient at Ru depends on how its open d shell is filled, which spin–orbit coupling, left out here, can change. In our tests on four salts of Fe with nearly degenerate d orbitals, the splittings were mostly 1.6 to 3 times too large.", "The remaining notes are on the crystal's structure and ground state.", "r²SCAN can choose the wrong magnetic order, or give one to a crystal that really has none."], "caution": "The crystal's structure or ground state is in some doubt; see the notes after the results.", "structure": {"cell": {"a": 6.225, "b": 6.259, "c": 6.953, "alpha": 73.63, "beta": 83.84, "gamma": 89.57}, "sites": [["Na", "2i", 0.1069, 0.3585, 0.3822], ["Na", "2i", 0.3521, 0.639, 0.8436], ["Na", "2i", 0.4642, 0.7457, 0.353], ["Ru", "1a", 0, 0, 0], ["F", "2i", 0.0188, 0.2726, 0.0591], ["F", "2i", 0.059, 0.8658, 0.2645], ["F", "2i", 0.2357, 0.5212, 0.6007], ["F", "2i", 0.2949, 0.0161, 0.9091], ["F", "2i", 0.3566, 0.5511, 0.1655], ["F", "2i", 0.4122, 0.1078, 0.4051]], "relaxed_in": "r²SCAN", "starting_structure": "a calculated one from the Alexandria database"}, "values": {"sites": {"Ru": {"isomer_shift_mm_per_s": 0.07, "quadrupole_coupling_mm_per_s": -0.13, "Vzz_1e21_V_per_m2": -1.68, "asymmetry": 0.38, "Vzz_axis": "at 32° to its shortest bond (to F)", "contact_hyperfine_field_T": null}}}, "ground_state": {"method": "r²SCAN", "program": "dft", "energy_above_hull_meV_per_atom": 56, "magnetic_order": "ferromagnetic", "kind_of_order_is_decided_in_this_method": false}, "notes_on_the_results": {"notes": ["At Ru the calculation gives a contact hyperfine field of −56.2 T, counted as positive along the crystal's net spin moment.", "By Löwdin's projections, Ru's d orbitals hold 5.57 electrons, and dxy + dx²−y² − (dxz + dyz)/2 − dz² is +0.01, with z along the axis of Vzz. These counts move charge from anions to cations, so they compare only between sites with like neighbours, and to about 0.03 electron. A positive imbalance makes Vzz more positive, but uneven p orbitals, which aren't counted, often outweigh it.", "The remaining notes are on the crystal's structure and ground state.", "The crystal's relaxation began in space group R-3 with 19 atoms in the primitive cell, and didn't keep that symmetry.", "The magnetic order is undecided, since the lowest states are too close to rank with confidence.", "Without a U, the gap in r²SCAN of a compound with moments on an open d shell can be several times too narrow.", "The ground state leaves out spin–orbit coupling, which is strong on Ru, and can change or remove the moments, and with them the order and any gap."]}, "run_times": {"this_property": ["r²SCAN single point with electric field gradients (19 atoms, 150 k-points, spin-polarised): 52 s on 16 vCPUs (Intel Xeon).", "r²SCAN single point (19 atoms, 150 k-points, spin-polarised): 23 s on 16 vCPUs (AMD EPYC).", "Together these used 20 vCPU-minutes."]}}